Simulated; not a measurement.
{"material": "amorphous Ge₈₇Si₁₃ oxide", "family": "optical oxide films and glasses", "design": {"base": "Ge", "second": "Si", "second_percent": 13, "third": null, "third_percent": 0, "fourth": null, "fourth_percent": 0}, "nominal_atomic_percent": {"Ge": 29.0, "O": 66.67, "Si": 4.33}, "method": "One cell of this glass, which learned potentials quenched from the melt and DFT then relaxed. One cell's values scatter about the glass's. Springs kept the hot anions from pairing. So fast a quench leaves more disorder than a real glass has, and the composition may really crystallise or unmix. VASP then calculated the cells in r²SCAN+rVV10 at one k-point, without spin. A cell counts as relaxed if no force is over 0.15 eV/Å. A learned potential proposes how the ions follow a strain or a field, and directions in which it slides are pinned. That can leave one cell's modulus a fifth too high. The moduli are Voigt's averages, an upper bound. Neighbours are counted within 1.32 times the cation's usual distance to its three nearest anions, and their means are over the cations. The mean bond length averages each kind of bond's median. The formation energy is from the elements' crystals and molecules, whose runs had their own cutoff and k-meshes, with no correction. The electrons' responses are plain r²SCAN's. The spectrum is of independent electrons on a finer mesh, with the empty bands raised by HSE06's shift. Tauc's line is fitted where α is 30,000 to 200,000 per cm, and no gap is given where it ends well below the cells' lowest transitions. The index is at 633 nm, from ε∞ in a finite field, with that spectrum's dispersion.", "check_against_measurements": {"summary": "Against measurements on dense films and bulk glasses of oxides and oxynitrides, this method's mean error, and its root-mean-square error in a change, were: density 1% low and 5% (45 cases); Young's modulus 18% low and 21% (29 cases); index 1% high and 3% (34 cases); dielectric constant κ 3% low and 37% (76 cases); Tauc gap 13% low and 23% (31 cases, and 1 with no value). Over amorphous materials of all sorts, they were 1% high and 2% for 50 bond lengths, and 1% high and 13% for 53 coordination numbers. No formation energy or thermal conductivity was compared.", "properties": {"density": {"bar": "met", "least_change_taken_as_resolved": "12%"}, "Young's modulus": {"bar": "missed, with an error in a change of 21% (23% among films), against a bar of 11% and 64% for predicting no change", "least_change_taken_as_resolved": "26%"}, "refractive index": {"bar": "missed, with an error in a change of 4.1% among films, against a bar of 3.5% and 19% for predicting no change", "least_change_taken_as_resolved": "7%"}, "dielectric constant κ": {"bar": "missed, with an error in a change of 37% (45% among films), against a bar of 15% and 90% for predicting no change", "least_change_taken_as_resolved": "57%"}, "Tauc gap": {"bar": "missed, with an error in a change of 23%, against a bar of 9% and 39% for predicting no change", "least_change_taken_as_resolved": "26%"}, "mean bond length": {"bar": "missed, with an error in a change of 2.7% among films, against a bar of 2% and 22% for predicting no change", "least_change_taken_as_resolved": "4%"}, "mean coordination number": {"bar": "missed, with an error in a change of 13% (15% among films), against a bar of 10% and 69% for predicting no change", "least_change_taken_as_resolved": "17%"}}}, "atoms_in_the_cell": {"Ge": 29, "O": 66, "Si": 4}, "density_g_per_cm3": 3.492, "youngs_modulus_gpa": 43.446, "mean_coordination": 4.0, "mean_bond_length_angstrom": 1.735, "formation_energy_ev_per_atom": -1.867, "static_dielectric_constant": 5.116, "refractive_index": 1.608, "tauc_gap_ev": 5.129, "bulk_modulus_gpa": 32.183, "shear_modulus_gpa": 17.038, "electronic_dielectric_constant": 2.536, "hse06_gap_between_levels_at_gamma_ev": 4.98, "failures": [], "structure_from_the_learned_potential": {"cubic_cell_side_angstrom": 11.687, "positions_angstrom": {"Ge": [[10.114, 8.35, 7.486], [11.372, 9.77, 1.946], [4.215, 0.885, 2.051], [5.427, 8.571, 3.389], [3.735, 0.601, 8.743], [10.252, 7.156, 3.147], [0.442, 4.77, 2.5], [6.991, 11.344, 1.057], [8.795, 5.855, 9.017], [5.4, 7.242, 6.101], [2.24, 4.377, 6.328], [7.234, 9.99, 9.965], [11.185, 0.487, 11.383], [4.399, 9.371, 8.298], [3.486, 8.02, 11.096], [6.016, 1.65, 7.334], [8.158, 5.235, 0.37], [3.169, 3.618, 9.085], [10.214, 0.502, 3.746], [7.998, 8.447, 5.094], [2.196, 5.618, 0.863], [3.933, 2.129, 4.909], [9.063, 1.147, 6.366], [11.676, 6.41, 5.693], [4.956, 5.268, 11.2], [2.435, 1.669, 11.324], [9.061, 2.161, 1.202], [0.91, 2.264, 4.798], [7.466, 8.32, 0.954]], "O": [[6.748, 9.411, 4.263], [2.517, 4.803, 7.997], [10.541, 5.484, 2.687], [8.654, 7.427, 3.824], [7.47, 8.501, 10.894], [9.17, 5.454, 10.657], [5.068, 7.174, 4.391], [8.703, 10.695, 9.343], [0.933, 1.209, 0.368], [5.459, 0.91, 8.818], [3.799, 1.922, 0.698], [5.925, 8.103, 1.777], [1.366, 9.393, 2.18], [4.626, 2.016, 3.31], [11.442, 7.528, 4.382], [3.617, 3.789, 5.404], [4.311, 8.331, 6.906], [8.796, 0.469, 4.767], [7.111, 5.5, 8.701], [6.517, 4.761, 0.045], [3.229, 2.162, 8.064], [7.096, 7.614, 6.335], [3.338, 8.79, 9.555], [3.501, 9.287, 0.606], [1.618, 5.821, 5.572], [8.786, 3.874, 1.279], [6.568, 11.183, 11.057], [0.839, 4.46, 0.784], [11.404, 1.038, 4.896], [11.209, 0.102, 9.702], [9.312, 9.079, 6.076], [7.599, 1.244, 1.438], [2.854, 11.476, 2.107], [2.391, 1.328, 4.744], [1.766, 5.986, 2.554], [7.574, 0.953, 7.211], [10.876, 9.637, 8.332], [10.938, 10.65, 0.509], [3.587, 10.848, 7.782], [7.846, 4.776, 6.258], [2.118, 6.958, 11.418], [4.922, 7.008, 10.948], [11.449, 7.274, 7.174], [2.16, 3.153, 10.43], [10.551, 8.235, 1.805], [9.844, 1.616, 11.433], [5.493, 11.37, 1.937], [10.167, 1.697, 2.48], [10.134, 0.267, 7.385], [8.268, 6.767, 1.244], [9.586, 2.798, 6.22], [2.911, 0.354, 10.251], [10.41, 5.192, 5.531], [0.937, 3.2, 6.273], [10.635, 10.567, 3.315], [5.044, 1.26, 5.934], [7.985, 9.943, 1.518], [0.743, 3.338, 3.428], [3.864, 9.328, 3.238], [3.792, 4.916, 0.774], [4.609, 4.335, 9.761], [6.056, 3.349, 7.576], [6.096, 9.604, 8.7], [9.051, 7.533, 8.613], [5.299, 5.645, 6.765], [9.767, 4.763, 8.049]], "Si": [[10.166, 11.039, 8.712], [2.912, 9.849, 2.023], [9.411, 4.368, 6.508], [6.589, 4.831, 7.308]]}}, "structure_relaxed_by_dft": {"cubic_cell_side_angstrom": 11.591, "positions_angstrom": {"Ge": [[10.102, 8.316, 7.419], [11.242, 9.638, 1.922], [4.16, 0.868, 2.032], [5.382, 8.529, 3.364], [3.649, 0.608, 8.671], [10.09, 7.067, 3.073], [0.406, 4.685, 2.469], [6.919, 11.223, 1.062], [8.777, 5.827, 8.957], [5.355, 7.175, 6.048], [2.231, 4.367, 6.237], [7.22, 9.876, 9.856], [11.078, 0.511, 11.315], [4.354, 9.311, 8.196], [3.437, 7.969, 10.995], [5.985, 1.614, 7.342], [8.122, 5.176, 0.384], [3.134, 3.631, 8.984], [10.102, 0.427, 3.729], [7.928, 8.435, 5.08], [2.143, 5.553, 0.824], [3.934, 2.086, 4.896], [8.996, 1.137, 6.33], [0.019, 6.401, 5.575], [4.93, 5.241, 11.1], [2.376, 1.704, 11.245], [8.946, 2.112, 1.219], [0.901, 2.2, 4.771], [7.44, 8.243, 0.959]], "O": [[6.674, 9.405, 4.25], [2.472, 4.825, 7.907], [10.401, 5.384, 2.666], [8.523, 7.377, 3.807], [7.465, 8.388, 10.796], [9.165, 5.426, 10.601], [5.074, 7.086, 4.328], [8.696, 10.582, 9.252], [0.877, 1.291, 0.43], [5.378, 0.9, 8.823], [3.774, 1.926, 0.684], [5.874, 8.06, 1.745], [1.323, 9.261, 2.193], [4.617, 1.983, 3.288], [11.316, 7.506, 4.265], [3.624, 3.76, 5.349], [4.233, 8.265, 6.813], [8.676, 0.439, 4.744], [7.081, 5.484, 8.674], [6.484, 4.709, 0.041], [3.193, 2.175, 7.958], [7.036, 7.596, 6.331], [3.29, 8.777, 9.471], [3.453, 9.219, 0.616], [1.641, 5.793, 5.423], [8.71, 3.821, 1.315], [6.543, 11.067, 10.954], [0.791, 4.378, 0.746], [11.31, 0.957, 4.867], [11.184, 0.151, 9.633], [9.264, 9.07, 6.037], [7.474, 1.226, 1.498], [2.768, 11.393, 2.097], [2.392, 1.274, 4.751], [1.707, 5.928, 2.517], [7.548, 0.917, 7.244], [10.908, 9.581, 8.265], [10.846, 10.557, 0.499], [3.54, 10.785, 7.663], [7.785, 4.77, 6.219], [2.068, 6.888, 11.27], [4.895, 6.983, 10.839], [11.425, 7.234, 7.08], [2.116, 3.185, 10.333], [10.402, 8.122, 1.704], [9.674, 1.567, 11.324], [5.398, 11.212, 1.906], [10.098, 1.605, 2.442], [10.119, 0.295, 7.322], [8.216, 6.683, 1.299], [9.51, 2.785, 6.108], [2.795, 0.368, 10.166], [10.333, 5.184, 5.45], [0.915, 3.191, 6.214], [10.483, 10.382, 3.312], [5.063, 1.223, 5.907], [7.962, 9.861, 1.533], [0.758, 3.246, 3.373], [3.804, 9.259, 3.254], [3.759, 4.884, 0.768], [4.593, 4.317, 9.651], [6.042, 3.312, 7.569], [6.062, 9.52, 8.592], [9.033, 7.506, 8.548], [5.242, 5.593, 6.747], [9.726, 4.72, 7.98]], "Si": [[10.164, 10.966, 8.643], [2.853, 9.763, 2.032], [9.351, 4.352, 6.435], [6.546, 4.801, 7.291]]}}, "run_times": ["melt and quench on the learned potential PET-MAD-S 1.6 (with VASP's single points, to correct its pressure), 6 runs (99 to 102 atoms): 10,049 to 11,027 s each on 4 vCPUs (AMD EPYC).", "r²SCAN+rVV10 relaxation in VASP, 6 runs (99 to 102 atoms): 1,121 to 4,394 s each on 16 vCPUs (AMD EPYC).", "r²SCAN response to a field in VASP, 4 runs (99 to 102 atoms): 1,558 to 3,139 s each on 16 vCPUs (AMD EPYC, Intel Xeon).", "r²SCAN+rVV10 force constants in VASP, 4 runs (99 to 102 atoms): 1,219 to 1,923 s each on 16 vCPUs (AMD EPYC, Intel Xeon).", "r²SCAN+rVV10 elastic constants in VASP, 6 runs (99 to 102 atoms): 2,292 to 4,083 s each on 16 vCPUs (AMD EPYC, Intel Xeon).", "HSE06 levels in VASP, 4 runs (99 to 102 atoms): 271 to 436 s each on 16 vCPUs (AMD EPYC, Intel Xeon).", "r²SCAN optical spectrum in VASP, 4 runs (99 to 102 atoms): 1,142 to 1,903 s each on 16 vCPUs (AMD EPYC, Intel Xeon)."]}